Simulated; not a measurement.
{"formula": "CaSnSe2", "space_group": "R-3m", "property": "relaxed structure and formation energy", "method": {"name": "r²SCAN+rVV10", "program": "dft"}, "notes": ["A learned potential took the relaxation's first steps, and DFT finished it. No distortion of lower symmetry was looked for, except any that an order of spins or orbitals brings, so the crystal may be unstable against one.", "The values with spin–orbit coupling rest on a further run, with no atom moved. All the others leave it out.", "The hull is built from a list of measured and predicted phases of these elements, in the same method. Most of those were relaxed by a learned potential and then loosely by DFT, which in a few left the potential's cell as it was.", "The formation energy is relative to fcc Ca, grey Sn and trigonal Se.", "The gap in r²SCAN+rVV10 is typically 20 to 30% too narrow, by our tests."], "values": {"formation_energy_eV_per_atom": -1.335, "energy_above_hull_meV_per_atom": 73, "cohesive_energy_eV_per_atom": 4.11, "band_gap_eV": 1.21, "gap_is_direct": true, "least_direct_gap_eV": 1.21, "density_g_per_cm3": 4.91, "volume_Å3_per_atom": 26.79, "magnetic_order": "none", "formation_energy_with_spin_orbit_eV_per_atom": -1.327, "band_gap_with_spin_orbit_eV": 1.15, "least_direct_gap_with_spin_orbit_eV": 1.15, "dimensions_of_bonding": 3, "is_polar": false, "nearest_neighbours_Å": {"Ca–Se": 2.96, "Sn–Se": 3.02}, "neighbours": {"Ca": "6 Se at 2.96 Å [CaSe₆ octahedron]", "Sn": "6 Se at 3.02 Å [SnSe₆ octahedron]", "Se": "3 Ca at 2.96 Å and 3 Sn at 3.02 Å"}, "lowest_mixture_of_other_formulas": [{"formula": "CaSe", "space_group": "Fm-3m", "share_of_atoms": 0.5, "formation_energy_eV_per_atom": -2.337, "structure_is_from": "the Materials Project"}, {"formula": "SnSe", "space_group": "Pnma", "share_of_atoms": 0.5, "formation_energy_eV_per_atom": -0.478, "structure_is_from": "the Materials Project"}], "energy_above_that_mixture_meV_per_atom": 73}, "structure": {"cell": {"a": 4.212, "c": 20.916}, "sites": [["Ca", "3a", 0, 0, 0], ["Sn", "3b", 0, 0, 0.5], ["Se", "6c", 0, 0, 0.2526]], "relaxed_in": "r²SCAN+rVV10", "before_relaxation": {"source": "a calculated one from the Alexandria database", "space_group": "R-3m", "cell": {"a": 4.258, "c": 21.082}, "sites": [["Ca", "3a", 0, 0, 0], ["Sn", "3b", 0, 0, 0.5], ["Se", "6c", 0, 0, 0.2526]]}}, "notes_on_the_results": {"notes": ["Through its 6 Se, Ca shares edges with 6 Ca and 6 Sn, and corners with 6 Sn. Through its 6 Se, Sn shares edges with 6 Ca and 6 Sn, and corners with 6 Ca.", "Another structure of this formula, one from Alexandria in space group P4/mmm, lies 49 meV per atom below the crystal. That structure has a formation energy of −1.383 eV per atom and 26.5 Å³ per atom, and is listed with 4 atoms in its primitive cell. On its own mesh of k-points, that structure's gap is 0.8 eV in r²SCAN+rVV10 (a full calculation, which looks between those k-points, may find it up to 1 eV narrower, or closed).", "No moments survive from a start with parallel spins.", "The band gap is direct, at the zone-boundary point k = (0, 0, 1.5). Here k is in the reciprocal axes of the conventional cell."], "on_the_method": {"known_error": "On compounds with a large volume per atom in our tests, it missed measured formation enthalpies by 0.06 eV per atom and volumes by 1.7% on average. Its competing phases and elements may have used any of our builds. Put on one zero, their energies agreed within 0.13 meV per atom in nine of ten, but about one magnetic run in fifty ended in another state."}}, "run_times": {"relaxation_and_ground_state": ["The learned potential PET-MAD, first guess at the structure, which DFT may not use (4 atoms): 15 s on 4 vCPUs (AMD EPYC).", "r²SCAN+rVV10 single point, 3 runs (4 atoms): from 5 s (392 k-points) to 7 s (108 k-points, spin-polarised) on 4 vCPUs (Intel Xeon), summing to 17 s.", "r²SCAN+rVV10 relaxation (4 atoms, 108 k-points, 5 steps): 8 s on 4 vCPUs (Intel Xeon).", "r²SCAN+rVV10 single point with band energies, 2 runs (4 atoms, 108 k-points): 5 s (bands at 12 k-points) and 8 s (bands at 68 k-points) on 4 vCPUs (Intel Xeon).", "r²SCAN+rVV10+SOC single point with band energies (4 atoms, 64 k-points, bands at 9 k-points): 7 s on 4 vCPUs (Intel Xeon).", "Together these used 4.0 vCPU-minutes."]}}